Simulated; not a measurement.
{"formula": "Ta3CrAl2C2", "space_group": "P3m1", "property": "plasma frequency and Fermi velocity", "method": {"name": "r²SCAN", "program": "The DFT code and BoltzTraP2 26.3.1", "known_error": "In our tests on 28 metals, its plasma frequencies missed the measured ones by 13% in the median and were mostly too high, most of all in the magnets Fe and FeSn, at 1.7 and 2.6 times the measured."}, "notes": ["BoltzTraP2 interpolated the bands from 589 irreducible k-points. The sums over the Fermi surface are at 300 K, without spin–orbit coupling. The plasma frequency is Drude's, unscreened. All electrons are taken to have one mean free path λ, which isn't calculated. Correlations that make electrons heavier are left out.", "These are the figures of the magnetic order that is given, and can change much with that order.", "The remaining notes are on the crystal's structure and ground state.", "r²SCAN puts the magnetic metals Cr, Fe and Co too low in energy beside many of their compounds, so one that has been made can seem unstable, most of all where that element is among its competing phases.", "r²SCAN can give a metal moments that are too large, or that the real one lacks, and can choose the wrong order."], "caution": "The crystal's structure or ground state is in some doubt; see the notes after the results.", "structure": {"cell": {"a": 3.053, "c": 13.705}, "sites": [["Ta", "1a", 0, 0, 0], ["Ta", "1a", 0, 0, 0.3268], ["Ta", "1b", "1/3", "2/3", 0.5109], ["Cr", "1b", "1/3", "2/3", 0.8334], ["Al", "1a", 0, 0, 0.6755], ["Al", "1b", "1/3", "2/3", 0.1629], ["C", "1c", "2/3", "1/3", 0.4193], ["C", "1c", "2/3", "1/3", 0.9034]], "relaxed_in": "r²SCAN", "starting_structure": "a calculated one from the Open Quantum Materials Database"}, "values": {"plasma_frequency_eV": 3.53, "rms_fermi_velocity_1e5_m_per_s": 4.47, "resistivity_times_mean_free_path_1e-16_ohm_m2": 19.8, "lowest_plasma_frequency_eV": 1.84, "highest_plasma_frequency_eV": 4.13, "resistivity_times_mean_free_path_along_best_axis_1e-16_ohm_m2": 15.2, "resistivity_times_mean_free_path_along_worst_axis_1e-16_ohm_m2": 50.2, "spin_polarisation_of_current_percent": -4}, "ground_state": {"method": "r²SCAN", "program": "dft", "energy_above_hull_meV_per_atom": 99, "magnetic_order": "ferromagnetic", "kind_of_order_is_decided_in_this_method": false}, "notes_on_the_results": {"notes": ["The plasma frequency is 4.13 eV in the ab plane and 1.84 along c, with a root mean square of 3.53.", "The resistivity times λ is 15.2 × 10⁻¹⁶ Ω m² in the ab plane and 50.2 along c, with a harmonic mean of 19.8.", "The mean plasma frequency is 2.45 eV for the majority spin and 2.55 eV for the minority spin, which add in squares. In these sums the two spins have 0.17 and 0.16 states per eV and atom, with root-mean-square velocities of 4.35 and 4.58 × 10⁵ m/s. With one relaxation time, the current's spin polarisation is 4%, in favour of the minority spin.", "The remaining notes are on the crystal's structure and ground state.", "The magnetic order is undecided, since the lowest states are too close to rank with confidence."]}, "run_times": {"this_property": ["r²SCAN single point with band energies, 5 runs (8 atoms, 1,024 k-points, spin-polarised): from 17 s (bands at 100 k-points) to 36 s (bands at 320 k-points) on 16 vCPUs (AMD EPYC), summing to 2.2 min.", "BoltzTraP2, band interpolation and Boltzmann transport, 3 runs (8 atoms, 9 bands): from 10 s (100 irreducible k-points) to 11 s (181 irreducible k-points) on 4 vCPUs (AMD EPYC), summing to 31 s.", "Together these used 37 vCPU-minutes."]}}